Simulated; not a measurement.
{"formula": "La6Ag5Zn", "space_group": "Immm", "property": "plasma frequency and Fermi velocity", "method": {"name": "r²SCAN", "program": "The DFT code and BoltzTraP2 26.3.1", "known_error": "In our tests on 28 metals, its plasma frequencies missed the measured ones by 13% in the median and were mostly too high, most of all in the magnets Fe and FeSn, at 1.7 and 2.6 times the measured."}, "notes": ["BoltzTraP2 interpolated the bands from 2002 irreducible k-points. The sums over the Fermi surface are at 300 K, without spin–orbit coupling. The plasma frequency is Drude's, unscreened. All electrons are taken to have one mean free path λ, which isn't calculated. Correlations that make electrons heavier are left out."], "values": {"plasma_frequency_eV": 3.8, "rms_fermi_velocity_1e5_m_per_s": 4.49, "resistivity_times_mean_free_path_1e-16_ohm_m2": 16.3, "lowest_plasma_frequency_eV": 3.75, "highest_plasma_frequency_eV": 3.87, "resistivity_times_mean_free_path_along_best_axis_1e-16_ohm_m2": 15.9, "resistivity_times_mean_free_path_along_worst_axis_1e-16_ohm_m2": 16.7}, "structure": {"cell": {"a": 5.395, "b": 7.592, "c": 16.175}, "sites": [["La", "4g", 0, 0.2533, 0], ["La", "8l", 0, 0.2484, 0.3344], ["Ag", "2b", 0, 0.5, 0.5], ["Ag", "4i", 0, 0, 0.1661], ["Ag", "4j", 0.5, 0, 0.3345], ["Zn", "2c", 0.5, 0.5, 0]], "relaxed_in": "r²SCAN", "starting_structure": "a calculated one from the Alexandria database"}, "ground_state": {"method": "r²SCAN", "program": "dft", "energy_above_hull_meV_per_atom": 9, "magnetic_order": "none"}, "notes_on_the_results": {"notes": ["The plasma frequency is 3.87 eV along a, 3.78 along b and 3.75 along c, with a root mean square of 3.80. On their own k-mesh, these sums have 0.76 states per eV and atom at the Fermi level.", "The resistivity times λ is 15.9 × 10⁻¹⁶ Ω m² along a, 16.4 along c and 16.7 along b, with a harmonic mean of 16.3."]}, "run_times": {"this_property": ["r²SCAN single point with band energies, 11 runs (12 atoms, 144 k-points): from 12 s (bands at 48 k-points) to 63 s (bands at 320 k-points) on 16 vCPUs, summing to 8.4 min.", "BoltzTraP2, band interpolation and Boltzmann transport, 5 runs (12 atoms, 10 bands): from 3 s (110 irreducible k-points) to 22 s (2,002 irreducible k-points) on 4 vCPUs (AMD EPYC), summing to 37 s.", "Together these used 2.3 vCPU-hours."]}}